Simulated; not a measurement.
{"film": "amorphous InGaZnO₄", "defect": "an oxygen vacancy", "method": "Plane-wave PAW DFT in VASP 6.6.1, with the potentials In_d, Ga_d_GW, Zn, O and H, at 450 eV, in a periodic amorphous cell of about 72 metal atoms, made self-consistent at the one k-point (¼, ¼, ¼). Each run begins with a rough one in PBEsol, which in a charged cell gives a BRMIX warning, as it starts from neutral atoms. Every run is a single point at a structure that r²SCAN relaxed in our DFT code, in a cell that a learned potential had quenched. A defect's structure is a minimum from a search about one site. It needn't be the lowest there, nor its charge the stable one. The cell has one defect for about 100 O, and a uniform background cancels any charge. Its O are matched to the perfect film's by the least movement, which also names any vacant site, and a distance from the defect is from the nearest of that site and its H. The O K edge is the absorption of X-rays by one O's 1s electron, in the dipole approximation, as the mean of three polarisations. The cell is made self-consistent, without spin, with a whole 1s electron or half of one taken from that O and from the cell, in the meta-GGA r²SCAN or LAK. With that density held, the empty levels are found at four special k-points. A line's energy is its level, plus the cost in total energy of the whole hole in the same functional, plus one constant for each method, which puts crystalline ZnO's highest peak at 537.6 eV, the median of seven published spectra, which span 1.1 eV. Lines are Gaussians, 1 eV wide at half height, and there are no vibrations or excitations of a second electron. Everything is for 528 to 548 eV. The edge is where the cross-section first reaches 0.25 Mb, the mean energy is weighted by it, and a peak is a maximum that stands out by 3% of the highest. An initial-state shift is the depth of r²SCAN's 1s level with no hole, less the mean in the perfect cell. For that, the levels of the half of the atoms that lie furthest from the defect are aligned with the perfect cell's. The O is the hydroxyl's, or at a vacancy the one within 4 Å whose level the vacancy changes most, up or down. It's compared with the O at the same site of the perfect film. A film's spectrum would be the mean over all its O. The initial-state shifts aren't corrected for the charged defect's periodic images or background. In, Ga and Zn count as bonded to O within 2.65, 2.35 and 2.5 Å, and to H within 2.45, 2.2 and 2.25, and H to O within 1.3.", "film's_making": "The film is modelled by 8 cubic, periodic and stoichiometric cells of 168 atoms, with no surface and no hydrogen of their own. A learned potential cooled each from a melt, at 10 K/ps from 1,900 to 700 K, at no pressure. r²SCAN relaxed the cells to zero pressure, though a cube keeps a shear stress of about 1 GPa, and aged them: it put a vacancy (neutral, and +2) or a proton at each O, or a hydride beside each metal atom, relaxed, undid that and relaxed again, and kept any form that was over 0.04 eV lower with no O–O or metal–metal bond. A wider search can still find lower ones. A sputtered or ALD film isn't made so, and its structure may differ.", "known_errors": "At three sites in r²SCAN with a whole hole, a 3×3×3 mesh in place of the four k-points changed the cross-section by 1% on average, and moved the edge and peaks by at most 0.1 eV, though a faint peak can come or go. No larger cell was tried, and no second code has repeated a spectrum.", "lab_check": "Six measured peaks of crystalline β-Ga₂O₃, In₂O₃ and Mg(OH)₂ were compared with our nearest ones. On the scale that we had fixed beforehand, from the highest peaks of ZnO and MgO, r²SCAN's with a whole hole were 1.0 eV off on average, or 30% of the peaks' spacing, which misses our bar of 15%. That matched different peaks of MgO, so after seeing the spectra we set the scale here on ZnO alone. On it the miss is 0.5 eV (15%) with a whole hole in either functional, which is no fresh test. Half a hole does as well on the oxides, but gives no separate first peak in the hydroxide. The heights weren't checked, and we found no measured spectrum of a film like these or of a defect.", "series": "O K edges: oxygen vacancies in amorphous InGaZnO₄", "cell": {"name": "cell 5, site 80", "atoms_with_no_defect": "In24 Ga24 Zn24 O96", "side_Å": 12.84, "film's_density_g/cm³": 5.84}, "charge": "+2", "metals_about_the_vacant_site_in_the_perfect_film": "In3Zn", "atoms_within_4_Å_of_the_defect_or_described_below,_by_their_numbers_in_this_cell,_xyz_in_Å": "the vacant site: 0.00 0.00 0.00; O 111: -0.55 -0.37 -1.84; In 23: 1.50 0.85 -1.42; Zn 58: -0.16 1.61 1.67; In 21: -2.30 -0.07 -0.53; O 105: 1.36 2.06 0.36; O 165: 0.99 0.16 2.34; O 152: -1.92 1.49 0.81; In 4: 1.34 -1.80 1.28; O 91: 2.55 -0.40 0.14; O 84: 0.63 -2.70 -0.50; Ga 42: -0.04 -2.18 -2.18; O 137: -2.88 -1.86 0.14; O 98: -0.27 -2.27 2.56; O 160: 0.46 2.00 -2.85; In 12: 2.90 1.03 1.71; O 162: -2.84 1.42 -1.83; O 76: 2.73 -0.55 -2.44; Zn 69: -2.29 2.89 -0.51; Zn 54: -2.09 -2.59 1.87; In 18: -1.44 1.13 -3.39", "O": "atom 111", "is": "the most changed O within 4 Å", "neighbours_(and_how_many_O_each_metal_has)": "Ga at 1.91 Å (4 O), In at 2.21 Å (4 O), In at 2.33 Å (6 O), In at 2.42 Å (6 O)", "from_the_defect_Å": 1.95, "in_the_perfect_film": "Ga at 1.84 Å (4 O), In at 2.10 Å (6 O), In at 2.20 Å (5 O)", "moved_from_there_Å": 1.0, "initial-state_shift_in_r²SCAN_eV": 1.05, "of_which_the_change_from_the_perfect_film_eV": 1.21, "absorption_in_the_perfect_film": {"cross-section_in_Mb_at_every_0.5_eV_from_528_eV": {"r²SCAN, whole hole": "0.00 0.00 0.00 0.00 0.00 0.01 0.04 0.11 0.26 0.51 0.81 1.02 1.01 0.82 0.69 0.80 0.91 0.80 0.69 0.71 0.73 0.72 0.68 0.60 0.52 0.45 0.38 0.34 0.33 0.35 0.38 0.39 0.39 0.40 0.37 0.35 0.34 0.33 0.33 0.34 0.36", "r²SCAN, half a hole": "0.00 0.00 0.00 0.00 0.01 0.03 0.08 0.17 0.30 0.47 0.67 0.83 0.94 0.91 0.86 0.93 0.92 0.87 0.93 0.96 0.89 0.88 0.87 0.82 0.73 0.60 0.50 0.45 0.44 0.45 0.44 0.44 0.46 0.46 0.43 0.40 0.37 0.37 0.39 0.40 0.40", "LAK, whole hole": "0.00 0.00 0.00 0.00 0.00 0.01 0.04 0.12 0.28 0.54 0.82 1.02 0.99 0.81 0.72 0.82 0.85 0.73 0.64 0.68 0.69 0.68 0.63 0.57 0.51 0.44 0.37 0.34 0.33 0.36 0.39 0.39 0.39 0.39 0.35 0.33 0.33 0.32 0.32 0.33 0.35"}, "peaks_in_eV_(and_Mb)": {"r²SCAN, whole hole": "533.7 (1.05), 536.0 (0.91), 537.9 (0.73), 544.4 (0.40)", "r²SCAN, half a hole": "534.1 (0.95), 535.7 (0.94), 537.3 (0.97), 544.2 (0.46)", "LAK, whole hole": "533.7 (1.04), 535.8 (0.86), 537.9 (0.69), 543.3 (0.39)"}, "edge_eV": {"r²SCAN, whole hole": 531.98, "r²SCAN, half a hole": 531.84, "LAK, whole hole": 531.93}, "mean_energy_eV": {"r²SCAN, whole hole": 538.44, "r²SCAN, half a hole": 538.69, "LAK, whole hole": 538.4}}, "absorption_with_the_defect": {"cross-section_in_Mb_at_every_0.5_eV_from_528_eV": {"r²SCAN, whole hole": "0.00 0.00 0.00 0.00 0.00 0.00 0.02 0.07 0.27 0.76 1.16 1.16 1.08 0.99 0.91 0.88 0.86 0.73 0.65 0.66 0.59 0.49 0.43 0.42 0.45 0.46 0.41 0.38 0.37 0.35 0.33 0.29 0.28 0.29 0.29 0.32 0.37 0.41 0.38 0.33 0.32", "r²SCAN, half a hole": "0.00 0.00 0.00 0.00 0.00 0.01 0.05 0.15 0.39 0.74 0.98 1.15 1.18 1.01 0.99 1.11 1.09 0.93 0.92 0.89 0.78 0.66 0.58 0.58 0.59 0.54 0.52 0.52 0.47 0.42 0.36 0.33 0.33 0.33 0.35 0.38 0.43 0.44 0.39 0.35 0.36", "LAK, whole hole": "0.00 0.00 0.00 0.00 0.00 0.00 0.02 0.08 0.33 0.86 1.19 1.11 1.04 0.98 0.91 0.85 0.79 0.66 0.60 0.62 0.55 0.46 0.40 0.39 0.43 0.45 0.42 0.38 0.38 0.36 0.33 0.29 0.28 0.29 0.29 0.32 0.38 0.41 0.37 0.31 0.31"}, "peaks_in_eV_(and_Mb)": {"r²SCAN, whole hole": "533.2 (1.19), 540.3 (0.47), 546.5 (0.41)", "r²SCAN, half a hole": "533.8 (1.20), 535.7 (1.14), 546.3 (0.44)", "LAK, whole hole": "533.0 (1.19), 540.4 (0.46), 546.4 (0.41)"}, "edge_eV": {"r²SCAN, whole hole": 531.97, "r²SCAN, half a hole": 531.76, "LAK, whole hole": 531.9}, "mean_energy_eV": {"r²SCAN, whole hole": 538.07, "r²SCAN, half a hole": 538.17, "LAK, whole hole": 538.02}}, "change_from_the_perfect_film_eV": {"edge": {"r²SCAN, whole hole": -0.01, "r²SCAN, half a hole": -0.08, "LAK, whole hole": -0.03}, "mean energy": {"r²SCAN, whole hole": -0.38, "r²SCAN, half a hole": -0.52, "LAK, whole hole": -0.38}}, "run_times": ["r²SCAN ground state, with core levels and field gradients, in VASP, 2 runs (167 to 168 atoms): 502 to 763 s each on 16 vCPUs (AMD EPYC, Intel Xeon).", "r²SCAN single point with a core hole, and its absorption at that density, in VASP, 2 runs (167 to 168 atoms): 2,007 to 2,425 s each on 16 vCPUs (AMD EPYC, Intel Xeon).", "r²SCAN single point with half a core hole, and its absorption at that density, in VASP, 2 runs (167 to 168 atoms): 1,929 to 2,392 s each on 16 vCPUs (AMD EPYC, Intel Xeon).", "LAK single point with a core hole, and its absorption at that density, in VASP, 2 runs (167 to 168 atoms): 1,581 to 1,644 s each on 16 vCPUs (AMD EPYC, Intel Xeon).", "LAK ground state, with core levels and field gradients, in VASP, 2 runs (167 to 168 atoms): 606 to 1,313 s each on 16 vCPUs (AMD EPYC)."]}